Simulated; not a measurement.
{"formula": "NiSi", "space_group": "Pnma", "property": "electron–phonon coupling and superconductivity", "method": {"name": "Harmonic phonons and their coupling to the electrons by linear response in r²SCAN, without spin–orbit coupling, and then the isotropic Eliashberg equations, with an assumed μ* of 0.13, the conventional value (arXiv:cond-mat/9604124), which we take at the phonons' root mean square energy", "program": "dft", "known_error": "In our tests on 39 superconductors it gave 0.3 to 5.5 times the measured transition temperature, and typically 1.3 times, on 20 its λ was typically 1.5 times the value inferred from experiment, and a few metals that hardly superconduct, or don't, got transitions of up to 12 K."}, "notes": ["The mesh of phonons stands for a supercell 11 Å wide. The electrons' smearing of 0.4 eV, with which the phonons were calculated, can hide a weak charge-density wave.", "A transition temperature of zero means that none was found down to 0.1 K."], "caution": "The crystal's structure or ground state is in some doubt; see the notes after the results.", "structure": {"cell": {"a": 5.105, "b": 3.353, "c": 5.559}, "sites": [["Ni", "4c", 0.0079, 0.25, 0.1888], ["Si", "4c", 0.1787, 0.25, 0.584]], "relaxed_in": "r²SCAN", "starting_structure": "a measured one from the Crystallography Open Database"}, "values": {"electron_phonon_coupling_lambda": 0.23, "lambda_by_the_element_that_moves": {"Ni": 0.14, "Si": 0.09}, "three_lowest_branches_share_of_lambda_percent": 26, "most_strongly_coupled_share_of_the_zone_that_gives_half_of_lambda_percent": 41, "superconducting_temperature_K": 0.0, "superconducting_temperature_at_other_mu_star_K": {"0.10": 0, "0.16": 0}, "superconducting_temperature_anisotropic_K": 0.0, "sommerfeld_coefficient_with_phonon_enhancement_mJ_per_K2_per_mol_of_formula_units": 1.4, "states_of_both_spins_at_fermi_level_per_eV_per_atom": 0.25, "plasma_energy_eV": 5.4, "root_mean_square_fermi_speed_1e6_m_per_s": 0.74, "coupling_weighted_logarithmic_mean_phonon_energy_meV": 24, "coupling_weighted_root_mean_square_phonon_energy_meV": 29, "lambda_times_mean_square_phonon_energy_meV2": 200, "phonon_energy_below_which_half_of_lambda_lies_meV": 24, "highest_phonon_energy_meV": 51}, "measured": ["The measured resistivity is about 10 μΩ cm, along a, at room temperature, on a single crystal (quoted by Dahal et al., arXiv:1602.05840, 2016). In this crystal's measurements the axes have been renamed where needed, so that a, b and c should be those of about 5.17, 3.34 and 5.61 Å. The papers and the calculated cell may name them otherwise.", "The measured Sommerfeld coefficient is 1.73 mJ/K² per mole of formula units (quoted by Dahal et al., arXiv:1602.05840, 2016).", "A measured resistivity includes scattering by defects, and in a magnet by spins.", "A measured coefficient includes the enhancement of the electrons' mass by phonons and by spin fluctuations.", "Measured: Sommerfeld coefficient 0.865 mJ/(K² mol of atoms).", "Measured: plasma energy 3.8 eV (Drude fit to optical constants)."], "ground_state": {"method": "r²SCAN", "program": "dft", "energy_above_hull_meV_per_atom": 0, "magnetic_order": "none"}, "notes_on_the_results": {"notes": ["With an eighth of the points on the mesh for the Fermi surface, λ comes out within 1%. The full mesh's density of states is within 3% of the converged one. The phonons' own mesh wasn't refined. The phonons were calculated directly at only some of the wavevectors that would double the primitive cell, so an instability there could be missed. They are only interpolated at q = (0, 0, 0.5), q = (0, 0.5, 0), q = (0.5, 0, 0), q = (0.5, 0, 0.5), q = (0.5, 0.5, 0) and q = (0.5, 0.5, 0.5) in the reciprocal axes of the cell that is given.", "The remaining notes are on the crystal's structure and ground state.", "Learned potentials relaxed some other structures of this formula and put them higher, and DFT didn't calculate them, so one may still be lower."]}, "run_times": {"this_property": ["r²SCAN single point, 2 runs (8 atoms): 4 s (90 k-points) and 38 s (924 k-points) on 4 vCPUs (Intel Xeon).", "r²SCAN relaxation (8 atoms, 400 k-points, 3 steps): 15 s on 16 vCPUs (Intel Xeon).", "r²SCAN DFPT electron–phonon coupling with its ground state, Boltzmann resistivity and Eliashberg equations (8 atoms, 486 k-points, 18-point q-mesh, 9,216-point fine k- and q-mesh): 63 min on 60 vCPUs (AMD EPYC).", "Together these used 63 vCPU-hours."]}}